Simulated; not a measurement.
{"formula": "Mg2Sn", "space_group": "Fm-3m", "property": "point defect", "of": {"defect": "Sc on Mg's site"}, "method": {"name": "r²SCAN supercell at one k-point, searched from several starting structures in PBEsol, corrected for its size, and set against HSE06's band edges", "program": "VASP 6.6.1, with our DFT code for the band edges and the permittivity, and pydefect 0.10.1 for the correction"}, "notes": ["Charges from +1 to −1 were calculated, in a supercell of 48 atoms whose images lie 11.7 Å apart. There, at one mean-value k-point, away from Γ, VASP relaxed eleven defect structures with PBEsol, and then, with r²SCAN, the best at each charge that the defect held. A relaxation stops, often at its first step in the second functional, once it is predicted to gain under 4 meV more in the first or 8 meV in the second, and that gain is counted. One that runs out of steps may have up to 50 meV left. The size correction (after Kumagai and Oba) uses a static permittivity of 22.", "Aligned by the mean electrostatic potential, HSE06's valence-band top lies 0.12 eV below r²SCAN's, and its conduction-band bottom 0.10 eV below r²SCAN's, whose gap is 0.17 eV with the supercell's settings. Unless it is said below, a deep level stays put while those edges move, so its depth changes by that edge's shift.", "The values leave out spin–orbit coupling.", "The remaining notes are on the crystal's structure and ground state.", "With spin–orbit coupling a gap in r²SCAN is usually too narrow, so it needn't be nearer the real one than the gap without."], "caution": "Some of these results are doubtful; see the notes after them.", "values": {"host_band_gap_eV": 0.2, "stable_charges": [1, 0], "transition_levels": [{"charges": "+1/0", "above_valence_band_eV": 0.13, "below_conduction_band_eV": 0.06, "kind": "probably a shallow donor"}], "formation_energy_with_fermi_level_at_valence_band_top_eV": {"+1": 0.35, "0": 0.48}, "formation_energy_with_fermi_level_in_mid_gap_eV": 0.45, "growth_for_these_energies": {"favours_the_defect": "most", "chemical_potentials_from_elements_at_0_K_eV": {"Sc": -0.81, "Mg": 0.0}, "in_equilibrium_with": ["solid ScMgSn from our own calculations"]}, "unpaired_electrons": {"+1": 0, "0": 1}}, "structure": {"cell": {"a": 6.76}, "sites": [["Mg", "8c", 0.25, 0.25, 0.25], ["Sn", "4a", 0, 0, 0]], "relaxed_in": "r²SCAN", "starting_structure": "a measured one from the Crystallography Open Database"}, "ground_state": {"method": "r²SCAN", "program": "our DFT code", "energy_above_hull_meV_per_atom": 0, "magnetic_order": "none"}, "notes_on_the_results": {"notes": ["At a charge of 0 the electron has a wide orbital made of the band's own states, so that electron's energy is counted from the conduction-band bottom, and moves with it from r²SCAN to HSE06.", "At a charge of +1, it has 4 Sn at 2.89 Å and 6 Mg at 3.41 Å, where Mg had 4 Sn at 2.93 Å and 6 Mg at 3.38 Å. At a charge of 0, with one unpaired electron and 37% of the atoms' spin on one Sc, it has 4 Sn at 2.93 Å and 6 Mg at 3.39 to 3.42 Å, where Mg had 4 Sn at 2.93 Å and 6 Mg at 3.38 Å.", "Where Sc has a partly filled d or f shell, its levels are less sure, since r²SCAN misplaces such a shell. At a charge of −1 the extra electrons spread widely from each of the search's usual starting structures that settled in PBEsol, whose conduction band lies too low. So four distorted starting structures were relaxed again at a k-point where that band lies 0.54 eV higher. None gave a settled structure with those electrons localised in the gap. A DX centre isn't ruled out.", "With the Fermi level at the valence-band top, the formation energy is 0.79 eV at a charge of −1. By these runs that charge is never stable, and in a larger cell the defect may not keep it.", "The level (+1/0) is probably shallow, since nearly all of its depth is the correction for the cell's size. Only the nearest neighbours are listed, so longer bonds may be left out.", "The remaining notes are on the crystal's structure and ground state.", "In r²SCAN, a gap as narrow as this crystal's is often half the real one, or less."], "on_the_method": {"known_error": "Twenty donors' levels were 0.15 eV from measured ones on average, but the seven deeper than 0.1 eV were 0.4 off and the worst 1.4; formation energies were 0.5 eV off for Schottky and Frenkel pairs, nearly all in halides, and a like calculation of neutral oxygen vacancies was 0.8 eV off."}}, "run_times": {"this_property": ["Our DFT code, r²SCAN single point (3 atoms, 5×5×5 k-mesh): 3 s on 4 vCPUs (Intel Xeon 6975P-C).", "Our DFT code, HSE06 single point with band energies (3 atoms, 6×6×6 k-mesh, bands at 2 k-points): 15 s on 16 vCPUs (Intel Xeon).", "Our DFT code, r²SCAN single point with band energies (3 atoms, 6×6×6 k-mesh, bands at 4 k-points): 3 s on 4 vCPUs (AMD EPYC).", "Our DFT code, r²SCAN DFPT Γ-point phonons, permittivity and Born charges with their ground state (3 atoms, 6×6×6 k-mesh, 9×9×9 k-mesh for the density and further k-points of its own for the field's response): 38 s on 4 vCPUs (AMD EPYC).", "pydefect, finite-size charge corrections, 12 runs: 1 to 3 s each on 4 vCPUs (AMD EPYC), summing to 29 s.", "Its runs, timed or not, include those on the perfect crystal, and any on an element, but not those behind its hull of competing phases."]}}